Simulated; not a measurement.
{"formula": "Cs2Hg3I8", "space_group": "Cm", "property": "relaxed structure and ground state", "method": {"name": "r²SCAN", "program": "ABINIT 10.8.3", "in_general": "The crystal is relaxed with density functional theory in ABINIT, a plane-wave PAW code, using r²SCAN, a meta-GGA functional, with spin. DFT starts from a learned potential's guess (PET-MAD or PET-OMat) where that lies near the starting structure, and from the starting structure too where the guess goes far. A few collinear magnetic orders are tried wherever a moment survives, and the relaxation keeps the starting symmetry unless such an order lowers it. All this is at 0 K, for perfectly ordered crystals, without zero-point energy, spin–orbit coupling, a Hubbard U or long-range dispersion forces. ABINIT's PAW files are the JTH set, which was made with PBE.", "caveats": ["Spin–orbit coupling, which is left out, may narrow this gap. In our tests on 207 iodides, pooled over methods from PBE and r²SCAN to hybrids and G₀W₀, it took 0.2 eV off the gap in the median, and up to 0.5."]}, "values": {"volume_Å3_per_atom": 48.4, "density_g_per_cm3": 4.97, "formation_energy_eV_per_atom": -0.826, "band_gap_eV": 2.07, "least_direct_gap_eV": 2.07, "magnetic_order": "none"}, "structure": {"cell": {"a": 7.524, "b": 22.348, "c": 7.924, "beta": 109.21}, "sites": [["Cs", "4b", 0, 0.1336, 0], ["Hg", "2a", 0.1982, 0, 0.5253], ["Hg", "4b", 0.3525, 0.1921, 0.6251], ["I", "2a", 0.2849, 0, 0.8882], ["I", "2a", 0.862, 0, 0.2535], ["I", "4b", 0, 0.3088, 0.9923], ["I", "4b", 0.4435, 0.3058, 0.4916], ["I", "4b", 0.4409, 0.0954, 0.4403]], "relaxed_in": "r²SCAN", "starting_structure": "a calculated one from the Materials Project", "before_relaxation": {"space_group": "Cm", "cell": {"a": 7.494, "b": 22.362, "c": 7.89, "beta": 109.2}, "sites": [["Cs", "4b", 0, 0.1328, 0], ["Hg", "2a", 0.2146, 0, 0.5385], ["Hg", "4b", 0.3611, 0.1924, 0.6295], ["I", "2a", 0.3013, 0, 0.9017], ["I", "2a", 0.8767, 0, 0.2675], ["I", "4b", 0.0023, 0.3075, 0.9974], ["I", "4b", 0.451, 0.306, 0.4931], ["I", "4b", 0.4538, 0.0957, 0.4472]]}}, "notes_on_the_results": {"notes": ["Relaxed Cs₂Hg₃I₈: space group Cm, 13 atoms in the primitive cell, 48.40 Å³ per atom, 4.97 g/cm³", "Neighbours: Cs has 8 I at 3.92 to 4.28 Å [1 more I at 5.08 Å]. Hg1 has 4 I (2 at 2.73 and 2 at 3.02 Å) [HgI₄, with angles of 90, 106, 107 and 132°]. Hg2 has 4 I at 2.75 to 2.92 Å [HgI₄ tetrahedron, angles 102 to 118°]. I1 and I2 have 1 Hg at 2.73 Å and 2 Cs at 3.92 to 3.94 Å. I3 has 1 Hg at 2.75 Å and 3 Cs (1 at 3.92, 1 at 3.96 and 1 at 4.00 Å). I4 has 2 Hg at 2.91 and 2.92 Å (103° apart) and 2 Cs at 4.14 and 4.28 Å. I5 has 2 Hg at 2.81 and 3.02 Å (99° apart) and 1 Cs at 4.04 Å.", "Formation energy: −0.826 eV per atom, from bcc Cs (space group Im-3m), solid Hg (space group R-3m) and solid I₂ (space group Cmce).", "Magnetism: no moments survive from a start with parallel spins.", "Band gap (r²SCAN): 2.07 eV, direct, at Γ. Spin–orbit coupling, which is left out, may narrow this gap. In our tests on 207 iodides, pooled over methods from PBE and r²SCAN to hybrids and G₀W₀, it took 0.2 eV off the gap in the median, and up to 0.5."]}, "run_times": {"this_calculation": ["ABINIT, r²SCAN single point (13 atoms, 12 k-points, spin-polarised, light settings): 9.2 min on 16 vCPUs (Intel Xeon).", "The learned potential PET-OMat, finite-difference Hessian to precondition DFT's relaxation, 2 runs (13 atoms): 10 s each on 4 vCPUs.", "ABINIT, r²SCAN relaxation, 2 runs (13 atoms): 22 min (12 k-points, 4 steps) and 28 min (40 k-points, 3 steps) on 16 vCPUs.", "ABINIT, r²SCAN single point with band energies (13 atoms, 15 k-points, bands at 69 k-points): 15 min on 16 vCPUs (AMD EPYC).", "Together these used 20 vCPU-hours."]}}